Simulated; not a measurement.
{"material": "amorphous Al₁O₀.₆N₀.₆ on monolayer MoS₂", "family": "amorphous insulators on monolayer channels", "design": {"channel": "MoS2", "host": "Al", "guest": "Al", "share": 0.1, "nitrogen": 0.5}, "what": "one periodic stack of amorphous Al₁O₀.₆N₀.₆ and monolayer MoS₂, with two interfaces", "formula": "Al69Mo12H8N43O43S24", "method": "A stack is periodic, with one perfect trigonal prismatic sheet of 12 formula units between the two faces of a film of the insulator. The film was melted and quenched alone by the learned potential PET-MAD, with every mass set to 25 u, and four hydrogens on each face, which extra anions balance (two H₂O in an oxide). Restraints kept it within 21 Å, the anions apart, and each hydrogen on an anion near its face. That potential, with D3's dispersion, laid the sheet on the film and set the stack's height. Then r²SCAN+rVV10 relaxed its atoms for up to about eight steps at Γ, and r²SCAN at one other k-point lined up the sheet and the film's middle by the potentials at their atoms. The insulator's edges are medians over 6 cells of the glass alone, which PET-MAD quenched and r²SCAN relaxed. They are from PBE0 with 1/ε∞ of exact exchange, in one snapshot of PET-MAD's zero-point and 300 K vibrations. The sheet is cut from the 2H crystal, as r²SCAN+rVV10 relaxes that. Its edges are the free sheet's in HSE06, each moved as spin–orbit coupling moves r²SCAN's. The code is our DFT code, but for the crystal, the spin–orbit shifts and the glass's ε∞, which are VASP's.", "check_against_measurements": {"summary": "This method failed its check, against 20 barriers for holes by photoemission on MoS₂ and WS₂ of one or more layers. A change of insulator was 1.31 eV off (root mean square), where 0.5 was allowed and predicting no change gives 1.28. The values were 1.0 eV off, and the worst, one each of TiO₂ and ZnO, 2.5 eV. Three changes of channel on silica were 0.95 eV off, against 0.57. Six conduction edges by internal photoemission were from 0.4 eV too low to 1.4 eV too high. These figures are from before hydrogen was tethered to the anions in the melt. The channel's gap, which the barrier for electrons subtracts, is unchecked, as are the density, the permittivity and the bonds.", "properties": {}}, "caveats": ["The barriers rest on the dipoles of the film's faces, which the potential and the assumed amount of hydrogen set, and the standard errors leave that out. The potential feels no long-range field, and nothing keeps a film unpolarised. So a stack's barriers are for the film's middle, between faces whose own can differ by 2 eV. An insulator that is grown on a sheet may meet it quite differently, and its screening of the sheet's gap isn't included.", "A stack has a gap if r²SCAN gives it over 0.3 eV at its one k-point. The others are averaged in, and the mean is unsound if they are the majority.", "By our own rule, a cell is partly crystallised if its cations' strongest Bragg peak is over half a perfect crystal's. Glassy ones have 0.15 to 0.4 of it, and some lie between.", "The hybrid's gaps of these glasses can miss those of real films by about 2 eV either way. Silica's is 9.9 eV against a measured 8.9 (Afanas'ev and Stesmans, 2000).", "The quick quench leaves defects in some films, such as molecules of water, or silicon with under four anions."], "against_photoemission": "This very pair wasn't compared. In the check's Al₂O₃ on monolayer MoS₂, the insulator's conduction edge over the channel's valence edge is 0.31 eV above one group's measured value, and the barrier for holes is 0.61 eV below one group's measured value. In the check's Al₂O₃ on multilayer MoS₂, the barrier for holes is within 0.1 eV of the median of 2 series of measurements (whose values span 0.0 eV). Nitrogen moves the valence edge, and this design may miss by another amount.", "this_stack": {"electron_barrier_ev": 1.229, "hole_barrier_ev": 1.376, "r2scan_gap_at_one_k_point_ev": 1.011}, "mean_of_all_stacks": {"electron_barrier_ev": 1.846, "hole_barrier_ev": 0.762, "percent_with_a_gap": 87.5}, "partly_crystallised": false, "strongest_bragg_peak_of_the_cations": 0.196, "closest_pair_across_without_hydrogen": {"atoms": "S–O", "angstrom": 2.89}, "hydrogens_on_no_anion": 0, "oxygens_with_two_or_more_hydrogens": 0, "quench_ps": 14.4, "structure_from_learned_potential": {"lattice_angstrom": [[11.0, 0.0, 0.0], [-5.5, 9.526, 0.0], [0.0, 0.0, 26.143]], "sites_fractional": [["Mo", 0.1424, 0.6269, 0.046], ["S", 0.8084, 0.2927, 0.9855], ["S", 0.8044, 0.2894, 0.102], ["Mo", 0.3085, 0.9607, 0.0451], ["S", 0.9763, 0.6282, 0.9868], ["S", 0.9745, 0.6272, 0.1051], ["Mo", 0.1415, 0.1271, 0.0455], ["S", 0.8089, 0.7934, 0.9858], ["S", 0.808, 0.7947, 0.1046], ["Mo", 0.3093, 0.4603, 0.0455], ["S", 0.9759, 0.1267, 0.9855], ["S", 0.9738, 0.1269, 0.1049], ["Mo", 0.4757, 0.7934, 0.0447], ["S", 0.1432, 0.4609, 0.9861], ["S", 0.1416, 0.4596, 0.105], ["Mo", 0.4746, 0.2932, 0.0454], ["S", 0.1414, 0.9607, 0.9859], ["S", 0.1419, 0.9609, 0.105], ["Mo", 0.6416, 0.6272, 0.0453], ["S", 0.3083, 0.2932, 0.9862], ["S", 0.3085, 0.294, 0.105], ["Mo", 0.808, 0.9604, 0.0448], ["S", 0.4751, 0.626, 0.9858], ["S", 0.4756, 0.6281, 0.1047], ["Mo", 0.6387, 0.1241, 0.0436], ["S", 0.3075, 0.7928, 0.9861], ["S", 0.3101, 0.7947, 0.1049], ["Mo", 0.8076, 0.4601, 0.0452], ["S", 0.473, 0.1274, 0.985], ["S", 0.476, 0.1271, 0.1044], ["Mo", 0.9751, 0.7945, 0.0456], ["S", 0.6404, 0.4599, 0.9861], ["S", 0.6418, 0.4607, 0.1049], ["Mo", 0.9755, 0.2927, 0.0449], ["S", 0.6411, 0.9585, 0.9846], ["S", 0.6412, 0.9607, 0.1039], ["Al", 0.6091, 0.9471, 0.7495], ["N", 0.4326, 0.4753, 0.3869], ["O", 0.2301, 0.1056, 0.3926], ["O", 0.7499, 0.0056, 0.4891], ["O", 0.2753, 0.2769, 0.3061], ["Al", 0.3007, 0.1336, 0.3281], ["Al", 0.0776, 0.4605, 0.7498], ["O", 0.9833, 0.5945, 0.3602], ["Al", 0.1472, 0.189, 0.4271], ["O", 0.556, 0.0547, 0.7907], ["N", 0.2607, 0.2465, 0.7532], ["Al", 0.8166, 0.8015, 0.7427], ["Al", 0.3534, 0.0136, 0.6537], ["Al", 0.1396, 0.5961, 0.5662], ["Al", 0.0462, 0.9924, 0.6664], ["O", 0.4034, 0.8182, 0.2564], ["Al", 0.1909, 0.4412, 0.6467], ["N", 0.2463, 0.8812, 0.7954], ["N", 0.8818, 0.7025, 0.7837], ["Al", 0.5702, 0.8926, 0.458], ["Al", 0.1045, 0.9301, 0.414], ["N", 0.429, 0.2785, 0.5589], ["O", 0.4962, 0.3829, 0.67], ["N", 0.8227, 0.5224, 0.4926], ["Al", 0.4883, 0.1378, 0.5455], ["Al", 0.6652, 0.1144, 0.6396], ["Al", 0.6174, 0.1979, 0.7437], ["Al", 0.9273, 0.1056, 0.5977], ["Al", 0.3933, 0.6935, 0.6618], ["Al", 0.4328, 0.8604, 0.3717], ["N", 0.2132, 0.6253, 0.6303], ["Al", 0.9037, 0.4245, 0.6475], ["O", 0.0289, 0.711, 0.8669], ["O", 0.2507, 0.7708, 0.3463], ["Al", 0.985, 0.6979, 0.4919], ["O", 0.9848, 0.2916, 0.2842], ["N", 0.5944, 0.9824, 0.333], ["O", 0.6076, 0.6936, 0.3174], ["O", 0.9581, 0.4798, 0.789], ["O", 0.9105, 0.4029, 0.1974], ["N", 0.8263, 0.4558, 0.8768], ["N", 0.2756, 0.5214, 0.3131], ["O", 0.9762, 0.2029, 0.7671], ["O", 0.5119, 0.9983, 0.4226], ["O", 0.9742, 0.1109, 0.6623], ["Al", 0.7106, 0.6135, 0.3061], ["Al", 0.6072, 0.1338, 0.3749], ["Al", 0.2375, 0.1926, 0.588], ["N", 0.5074, 0.5216, 0.7699], ["N", 0.7289, 0.9985, 0.6049], ["N", 0.4575, 0.8324, 0.7111], ["Al", 0.8216, 0.6582, 0.6424], ["Al", 0.2909, 0.5275, 0.8512], ["Al", 0.5833, 0.6779, 0.8135], ["Al", 0.8435, 0.6401, 0.8506], ["N", 0.68, 0.3792, 0.7628], ["N", 0.7148, 0.5357, 0.5865], ["N", 0.2254, 0.5263, 0.5264], ["Al", 0.1348, 0.669, 0.3994], ["Al", 0.2961, 0.5389, 0.3868], ["N", 0.9154, 0.583, 0.6794], ["Al", 0.9768, 0.9049, 0.5573], ["O", 0.2085, 0.339, 0.5968], ["O", 0.1802, 0.6017, 0.8705], ["Al", 0.5879, 0.2913, 0.2832], ["N", 0.6855, 0.2381, 0.5204], ["O", 0.715, 0.0682, 0.2341], ["N", 0.0006, 0.9457, 0.733], ["Al", 0.433, 0.4938, 0.3129], ["N", 0.4536, 0.6926, 0.8489], ["Al", 0.6927, 0.8734, 0.3454], ["O", 0.2096, 0.4718, 0.7893], ["O", 0.1266, 0.5071, 0.4104], ["Al", 0.4085, 0.0383, 0.8278], ["Al", 0.0551, 0.7399, 0.3116], ["N", 0.5341, 0.5747, 0.497], ["N", 0.4483, 0.8284, 0.5147], ["O", 0.5422, 0.3374, 0.4525], ["N", 0.5626, 0.4531, 0.2736], ["N", 0.8735, 0.7902, 0.505], ["Al", 0.2993, 0.8165, 0.7405], ["N", 0.1676, 0.9669, 0.2908], ["O", 0.0126, 0.0145, 0.4418], ["N", 0.6565, 0.5813, 0.8551], ["O", 0.4425, 0.2243, 0.8301], ["Al", 0.0062, 0.5353, 0.8528], ["N", 0.241, 0.1014, 0.647], ["O", 0.9783, 0.2685, 0.4744], ["O", 0.7851, 0.3827, 0.2949], ["N", 0.7849, 0.3012, 0.4029], ["O", 0.1254, 0.7402, 0.5393], ["Al", 0.8517, 0.5359, 0.7506], ["Al", 0.3538, 0.2214, 0.7007], ["Al", 0.5483, 0.394, 0.6074], ["Al", 0.8199, 0.1794, 0.5137], ["N", 0.8677, 0.9887, 0.3147], ["O", 0.223, 0.8592, 0.6825], ["Al", 0.5386, 0.6443, 0.4269], ["Al", 0.9765, 0.9133, 0.3062], ["O", 0.0859, 0.2712, 0.3812], ["Al", 0.5442, 0.9935, 0.2612], ["N", 0.7031, 0.7015, 0.6832], ["Al", 0.123, 0.331, 0.5293], ["Al", 0.8453, 0.1086, 0.276], ["N", 0.0616, 0.0903, 0.5568], ["N", 0.8892, 0.7236, 0.2789], ["O", 0.3655, 0.9402, 0.8848], ["Al", 0.2688, 0.6762, 0.2857], ["O", 0.1634, 0.641, 0.7324], ["N", 0.9128, 0.8449, 0.6206], ["Al", 0.2213, 0.7914, 0.8605], ["N", 0.5126, 0.7263, 0.6025], ["Al", 0.2855, 0.8523, 0.4997], ["Al", 0.7881, 0.416, 0.5583], ["Al", 0.9089, 0.19, 0.707], ["Al", 0.075, 0.8868, 0.7905], ["O", 0.3015, 0.3744, 0.8609], ["O", 0.5095, 0.1331, 0.2518], ["Al", 0.7172, 0.6101, 0.5195], ["Al", 0.8363, 0.9112, 0.4624], ["N", 0.5017, 0.2218, 0.3485], ["O", 0.7326, 0.3005, 0.6251], ["O", 0.2458, 0.2968, 0.4794], ["N", 0.1157, 0.046, 0.8284], ["N", 0.7157, 0.1193, 0.7081], ["Al", 0.4291, 0.3704, 0.4962], ["Al", 0.0701, 0.114, 0.7711], ["N", 0.4884, 0.0322, 0.6055], ["Al", 0.2735, 0.2178, 0.8325], ["N", 0.1391, 0.7962, 0.4454], ["Al", 0.1137, 0.678, 0.6733], ["Al", 0.9488, 0.4331, 0.2605], ["Al", 0.5262, 0.3754, 0.3878], ["Al", 0.3188, 0.4328, 0.7534], ["O", 0.6996, 0.5136, 0.3648], ["Al", 0.5668, 0.4119, 0.8054], ["Al", 0.7112, 0.3485, 0.4632], ["Al", 0.5386, 0.9002, 0.5776], ["O", 0.0039, 0.8363, 0.3623], ["O", 0.3435, 0.0261, 0.5097], ["O", 0.943, 0.2509, 0.5649], ["Al", 0.4167, 0.6425, 0.5356], ["O", 0.6923, 0.8421, 0.775], ["Al", 0.7015, 0.8194, 0.6291], ["Al", 0.5322, 0.5478, 0.7003], ["Al", 0.1457, 0.3258, 0.3154], ["O", 0.9588, 0.4907, 0.5836], ["O", 0.0869, 0.6137, 0.2705], ["N", 0.3488, 0.5167, 0.6884], ["N", 0.4136, 0.7151, 0.4116], ["Al", 0.8171, 0.4486, 0.3588], ["N", 0.6892, 0.8261, 0.4173], ["N", 0.0163, 0.3752, 0.6842], ["O", 0.4539, 0.1323, 0.7063], ["Al", 0.9785, 0.3336, 0.4144], ["H", 0.8395, 0.3081, 0.1897], ["H", 0.5478, 0.4658, 0.2357], ["H", 0.2028, 0.983, 0.2538], ["H", 0.8868, 0.7116, 0.2401], ["H", 0.7553, 0.3676, 0.858], ["H", 0.8011, 0.4439, 0.9144], ["H", 0.4719, 0.7733, 0.8722], ["H", 0.6078, 0.5583, 0.8897]]}, "structure_after_r2scan": {"lattice_angstrom": [[11.0, 0.0, 0.0], [-5.5, 9.526, 0.0], [0.0, 0.0, 26.143]], "sites_fractional": [["Mo", 0.0619, 0.5886, 0.0454], ["S", 0.7273, 0.2544, 0.986], ["S", 0.7265, 0.2532, 0.1044], ["Mo", 0.2282, 0.9224, 0.0453], ["S", 0.8949, 0.5906, 0.9868], ["S", 0.8956, 0.5892, 0.1055], ["Mo", 0.0615, 0.0887, 0.0454], ["S", 0.7289, 0.7565, 0.9857], ["S", 0.7274, 0.7554, 0.1054], ["Mo", 0.2288, 0.4216, 0.0442], ["S", 0.8949, 0.0884, 0.9856], ["S", 0.895, 0.0891, 0.1053], ["Mo", 0.3951, 0.7553, 0.0447], ["S", 0.0607, 0.4215, 0.985], ["S", 0.0643, 0.422, 0.1041], ["Mo", 0.3947, 0.2549, 0.0456], ["S", 0.0614, 0.9223, 0.9856], ["S", 0.062, 0.9227, 0.1055], ["Mo", 0.5617, 0.5889, 0.0451], ["S", 0.2281, 0.2534, 0.9852], ["S", 0.2282, 0.2561, 0.1049], ["Mo", 0.7278, 0.9224, 0.0456], ["S", 0.3957, 0.5887, 0.9847], ["S", 0.3943, 0.5882, 0.1044], ["Mo", 0.5597, 0.0872, 0.045], ["S", 0.2277, 0.7558, 0.9857], ["S", 0.2289, 0.7553, 0.105], ["Mo", 0.7281, 0.4221, 0.0458], ["S", 0.3939, 0.089, 0.9854], ["S", 0.3945, 0.0882, 0.1053], ["Mo", 0.895, 0.7564, 0.0459], ["S", 0.5616, 0.4214, 0.9857], ["S", 0.5614, 0.4224, 0.1053], ["Mo", 0.8952, 0.2552, 0.0453], ["S", 0.5618, 0.922, 0.9851], ["S", 0.5602, 0.9213, 0.105], ["Al", 0.6288, 0.9539, 0.7503], ["N", 0.451, 0.4885, 0.3854], ["O", 0.2462, 0.1124, 0.3924], ["O", 0.7663, 0.0153, 0.4892], ["O", 0.2693, 0.2604, 0.3027], ["Al", 0.3116, 0.136, 0.3271], ["Al", 0.1004, 0.4728, 0.7506], ["O", 0.9999, 0.6067, 0.3583], ["Al", 0.1639, 0.1987, 0.4261], ["O", 0.5745, 0.0603, 0.7917], ["N", 0.2809, 0.2538, 0.7545], ["Al", 0.8365, 0.8089, 0.7439], ["Al", 0.3731, 0.0225, 0.6544], ["Al", 0.1576, 0.6057, 0.5663], ["Al", 0.0653, 0.9999, 0.6673], ["O", 0.4215, 0.8268, 0.2555], ["Al", 0.2108, 0.4517, 0.6475], ["N", 0.2643, 0.8863, 0.7977], ["N", 0.9017, 0.7098, 0.7854], ["Al", 0.5866, 0.9025, 0.4581], ["Al", 0.1177, 0.9383, 0.4137], ["N", 0.4464, 0.2887, 0.5585], ["O", 0.5147, 0.3923, 0.67], ["N", 0.8411, 0.5322, 0.4926], ["Al", 0.5059, 0.1476, 0.546], ["Al", 0.6841, 0.1233, 0.6404], ["Al", 0.6359, 0.2044, 0.7449], ["Al", 0.9457, 0.1149, 0.5981], ["Al", 0.4133, 0.7036, 0.6623], ["Al", 0.4488, 0.8684, 0.3714], ["N", 0.2329, 0.635, 0.6305], ["Al", 0.9236, 0.4333, 0.6483], ["O", 0.0457, 0.7112, 0.87], ["O", 0.2684, 0.7785, 0.3453], ["Al", 0.003, 0.7078, 0.4919], ["O", 0.0035, 0.3043, 0.282], ["N", 0.6102, 0.9918, 0.3324], ["O", 0.6303, 0.7091, 0.3161], ["O", 0.9806, 0.4902, 0.7898], ["O", 0.9112, 0.4076, 0.196], ["N", 0.8409, 0.4523, 0.8752], ["N", 0.295, 0.5317, 0.312], ["O", 0.994, 0.207, 0.7683], ["O", 0.5288, 0.0074, 0.4218], ["O", 0.9925, 0.1186, 0.6627], ["Al", 0.7311, 0.6239, 0.3043], ["Al", 0.6217, 0.1432, 0.374], ["Al", 0.2555, 0.2021, 0.5884], ["N", 0.5281, 0.5287, 0.7707], ["N", 0.747, 0.0068, 0.6054], ["N", 0.4772, 0.8432, 0.7111], ["Al", 0.8407, 0.6666, 0.6429], ["Al", 0.3109, 0.5334, 0.8522], ["Al", 0.6038, 0.6846, 0.8149], ["Al", 0.8619, 0.6423, 0.852], ["N", 0.7008, 0.386, 0.7637], ["N", 0.7327, 0.5451, 0.5864], ["N", 0.242, 0.535, 0.5263], ["Al", 0.1499, 0.6802, 0.3982], ["Al", 0.3091, 0.5455, 0.3867], ["N", 0.9348, 0.5916, 0.6805], ["Al", 0.9971, 0.9149, 0.5573], ["O", 0.2276, 0.3489, 0.5974], ["O", 0.1984, 0.604, 0.8725], ["Al", 0.6012, 0.3011, 0.2822], ["N", 0.7031, 0.2484, 0.5203], ["O", 0.733, 0.0756, 0.2333], ["N", 0.0208, 0.9523, 0.734], ["Al", 0.4669, 0.5336, 0.3135], ["N", 0.4723, 0.7001, 0.8488], ["Al", 0.7128, 0.8883, 0.3455], ["O", 0.2298, 0.4784, 0.7901], ["O", 0.1408, 0.5182, 0.4096], ["Al", 0.4278, 0.0429, 0.83], ["Al", 0.0721, 0.7509, 0.3091], ["N", 0.5512, 0.5839, 0.4968], ["N", 0.4652, 0.8375, 0.5146], ["O", 0.5602, 0.3492, 0.4511], ["N", 0.5761, 0.4654, 0.2736], ["N", 0.8915, 0.8005, 0.5049], ["Al", 0.3197, 0.827, 0.7416], ["N", 0.1833, 0.9641, 0.2903], ["O", 0.0278, 0.0254, 0.441], ["N", 0.676, 0.5865, 0.8563], ["O", 0.4618, 0.2294, 0.8314], ["Al", 0.0242, 0.5373, 0.8547], ["N", 0.2602, 0.1103, 0.6473], ["O", 0.9942, 0.2782, 0.4738], ["O", 0.8001, 0.3931, 0.2939], ["N", 0.8016, 0.3119, 0.402], ["O", 0.1433, 0.7502, 0.5392], ["Al", 0.8717, 0.5439, 0.7518], ["Al", 0.3731, 0.2302, 0.7012], ["Al", 0.5637, 0.4068, 0.607], ["Al", 0.8378, 0.1893, 0.5139], ["N", 0.8866, 0.0015, 0.314], ["O", 0.2419, 0.8689, 0.6834], ["Al", 0.555, 0.6545, 0.4273], ["Al", 0.9946, 0.9245, 0.3054], ["O", 0.1061, 0.2857, 0.3805], ["Al", 0.5623, 0.0029, 0.2603], ["N", 0.7226, 0.711, 0.6836], ["Al", 0.1409, 0.3403, 0.5296], ["Al", 0.8652, 0.1208, 0.2746], ["N", 0.0801, 0.1003, 0.5566], ["N", 0.9066, 0.7351, 0.2769], ["O", 0.3854, 0.9424, 0.8868], ["Al", 0.2843, 0.6854, 0.2843], ["O", 0.1859, 0.6515, 0.7326], ["N", 0.9336, 0.8531, 0.6206], ["Al", 0.239, 0.794, 0.8627], ["N", 0.5317, 0.735, 0.6021], ["Al", 0.3027, 0.862, 0.4995], ["Al", 0.8061, 0.4245, 0.5592], ["Al", 0.9293, 0.1985, 0.7082], ["Al", 0.0942, 0.8945, 0.7921], ["O", 0.3208, 0.3803, 0.8625], ["O", 0.5297, 0.1439, 0.2506], ["Al", 0.7353, 0.62, 0.5196], ["Al", 0.8527, 0.9213, 0.4625], ["N", 0.5156, 0.2294, 0.3473], ["O", 0.7547, 0.3087, 0.6248], ["O", 0.2636, 0.3061, 0.4784], ["N", 0.1343, 0.0534, 0.8298], ["N", 0.7356, 0.1276, 0.7089], ["Al", 0.4463, 0.3795, 0.4956], ["Al", 0.0897, 0.1206, 0.7722], ["N", 0.5075, 0.042, 0.6056], ["Al", 0.2927, 0.2239, 0.8335], ["N", 0.156, 0.8067, 0.4449], ["Al", 0.1337, 0.6879, 0.6739], ["Al", 0.9616, 0.4414, 0.2582], ["Al", 0.5409, 0.3846, 0.3861], ["Al", 0.3391, 0.4406, 0.7541], ["O", 0.7158, 0.5232, 0.3631], ["Al", 0.5862, 0.417, 0.8061], ["Al", 0.7285, 0.359, 0.4629], ["Al", 0.5567, 0.9093, 0.5777], ["O", 0.0168, 0.8454, 0.3617], ["O", 0.3619, 0.0359, 0.51], ["O", 0.962, 0.2599, 0.5648], ["Al", 0.433, 0.6511, 0.5358], ["O", 0.7117, 0.8493, 0.7759], ["Al", 0.7194, 0.8281, 0.6295], ["Al", 0.5519, 0.5569, 0.7012], ["Al", 0.165, 0.3339, 0.3132], ["O", 0.9773, 0.5013, 0.5842], ["O", 0.1027, 0.6217, 0.2684], ["N", 0.3689, 0.5266, 0.6891], ["N", 0.4293, 0.7229, 0.4111], ["Al", 0.8344, 0.4595, 0.3576], ["N", 0.7057, 0.8369, 0.417], ["N", 0.0369, 0.3848, 0.6854], ["O", 0.4731, 0.1411, 0.707], ["Al", 0.9948, 0.3436, 0.4139], ["H", 0.8359, 0.3134, 0.1893], ["H", 0.5572, 0.4747, 0.2359], ["H", 0.2189, 0.9833, 0.2533], ["H", 0.9041, 0.7262, 0.238], ["H", 0.7768, 0.3673, 0.8533], ["H", 0.8062, 0.4319, 0.9118], ["H", 0.4902, 0.7811, 0.872], ["H", 0.6249, 0.5604, 0.8906]]}, "definitions": "The barrier for holes is the channel's valence edge less the insulator's, and that for electrons is the insulator's conduction edge less the channel's. By our own rule, the glass's valence edge passes over one filled level for every 20 anions, which in oxides usually puts it 0.2 to 0.7 eV under the highest, and with nitrogen can put it further. Its conduction edge passes over up to as many empty levels that are spread over fewer than ten atoms.", "run_times": ["r²SCAN and HSE06 on the channel in our DFT code, 2 runs (3 to 12 atoms): 8 to 30 s each on 16 vCPUs (AMD EPYC, Intel Xeon).", "melt, quench and vibrations of the glass with PET-MAD, 6 runs (132 atoms): 2,852 to 2,933 s each on 4 vCPUs (AMD EPYC).", "r²SCAN relaxation of the glass in our DFT code, 6 runs (132 atoms): 133 to 817 s each on 16 vCPUs (AMD EPYC, Intel Xeon).", "levels of the glass in our DFT code, once with HSE06 and twice with dielectric-dependent PBE0, 6 runs (132 atoms): 118 to 254 s each on 16 vCPUs (AMD EPYC, Intel Xeon).", "melt and quench of the film with PET-MAD, 16 runs (163 atoms): 1,127 to 2,850 s each on 4 vCPUs (AMD EPYC, Intel Xeon).", "relaxation of the sheet on the film with PET-MAD and D3, 16 runs (199 atoms): 356 to 459 s each on 4 vCPUs (Intel Xeon).", "r²SCAN+rVV10 relaxation of the stack in our DFT code, 16 runs (199 atoms): 49 to 370 s each on 16 vCPUs (AMD EPYC, Intel Xeon)."]}